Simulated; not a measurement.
{"formula": "YRh2B", "space_group": "Cmcm", "property": "electric field gradients and quadrupole couplings", "method": {"name": "r²SCAN", "program": "dft", "known_error": "In our tests on 74 crystals, 83 quadrupole couplings of various elements lay typically 10% from the measured ones, and within 25% four times in five, though small ones can be far off."}, "notes": ["The gradients are for atoms at rest. Vzz is the tensor's principal value of largest size. A coupling is the size of eQVzz/h, for the isotope's tabulated quadrupole moment Q (Stone, IAEA, INDC(NDS)-0833, 2021). A site's number counts its element's sites in the structure's order."], "caution": "Some of these results are doubtful; see the notes after them.", "structure": {"cell": {"a": 3.93, "b": 15.619, "c": 3.961}, "sites": [["Y", "4c", 0, 0.1013, 0.25], ["Rh", "4c", 0, 0.4412, 0.25], ["Rh", "4c", 0, 0.7498, 0.25], ["B", "4c", 0, 0.3084, 0.25]], "relaxed_in": "r²SCAN", "starting_structure": "a guess, made by putting other elements into another crystal's structure, and relaxing or resizing it with learned potentials"}, "values": {"sites": {"Y": {"Vzz_1e21_V_per_m2": -2.33, "asymmetry": 0.23}, "Rh1": {"Vzz_1e21_V_per_m2": -8.29, "asymmetry": 0.82}, "Rh2": {"Vzz_1e21_V_per_m2": 10.2, "asymmetry": 0.07}, "B": {"Vzz_1e21_V_per_m2": -0.44, "asymmetry": 0.1, "Vzz_axis": "along b (towards a neighbouring Rh)", "isotope": "11B", "quadrupole_coupling_size_MHz": 0.427, "highest_NQR_line_MHz": 0.214}}}, "ground_state": {"method": "r²SCAN", "program": "dft", "energy_above_hull_meV_per_atom": 0, "magnetic_order": "none"}, "notes_on_the_results": {"notes": ["By Löwdin's projections, B's p orbital along the axis of Vzz holds 0.86 electrons, and the two across it 0.82 each on average. These counts move charge from anions to cations, so they compare only between sites with like neighbours, and to about 0.03 electron. In our tests an imbalance of under 0.2 electron followed the gradient poorly.", "At Y, Rh1 and Rh2, a coarser mesh of k-points may change the gradient by up to a quarter, or by 0.04 × 10²¹ V/m² where it is small.", "Where the asymmetry is near 1, Vzz's sign and axis say little."]}, "run_times": {"this_property": ["r²SCAN single point with electric field gradients, 2 runs (8 atoms): 15 s (1,600 k-points) and 27 s (3,234 k-points) on 16 vCPUs.", "r²SCAN single point (8 atoms, 800 k-points): 32 s on 4 vCPUs (AMD EPYC).", "Together these used 13 vCPU-minutes."]}}